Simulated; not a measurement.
{"series": "The ions of RuCl₃₋ₙ(OH)ₙ, in the gas", "what_changes": "the number of Cl ligands that OH replaces, n", "about": "These values are gathered from the members' own records, and the series may have further members that aren't given here. A pair of members is compared in the methods that have both. The methods disagree on it if two put it in opposite orders, each by more than any stated margin, and it's otherwise too close to tell if one is within that margin. Signs are counted likewise. A percentage is null where the mean size is within the margin. Agreement between methods doesn't show that they're right.", "quantities": [{"quantity": "the vertical ionisation energy, in eV", "methods_and_checks": ["Single points in PySCF, in a triple-zeta basis with diffuse functions (quadruple zeta for CCSD(T)), on ωB97X-D3(BJ) structures, with a shared spin–orbit shift and, unless the value is vertical, zero-point energy. A member may never have been made. The check that follows covers only the members that are marked as within it. On 24 measured vertical ionisation energies of transition metals' compounds (d⁰ and d¹⁰ halides and oxides, metallocenes and two carbonyls), ωB97M-V is off by a mean of 0.22 eV (2.3%), which passes the limit of 5% that was set beforehand, as do its trends."], "members": [{"member": "RuCl3", "ωB97M-V": 9.9, "PBE0-D3(BJ)": 9.58, "r²SCAN-D4": 9.35, "B2GP-PLYP-D3(BJ)": 9.52, "CCSD(T)": 9.67}, {"member": "RuCl2(OH)", "note": "The doublet of RuCl2(OH) lies too close to its quartet to be sure of its spin.", "ωB97M-V": 9.73, "PBE0-D3(BJ)": 9.42, "r²SCAN-D4": 9.16, "B2GP-PLYP-D3(BJ)": 9.32, "CCSD(T)": 9.48}, {"member": "Ru(OH)3", "ωB97M-V": 8.93, "PBE0-D3(BJ)": 8.68, "r²SCAN-D4": 8.36, "B2GP-PLYP-D3(BJ)": 8.62, "CCSD(T)": 8.72}], "agreement": {"margin": 0.05, "all methods": {"on_each_member's_sign": {"agree": 3, "disagree": 0}, "on_each_pair's_order": {"agree": 3, "disagree": 0}}, "PBE0-D3(BJ) against ωB97M-V": {"on_each_member's_sign": {"agree": 3, "disagree": 0}, "on_each_pair's_order": {"agree": 3, "disagree": 0}, "mean_difference": -0.293, "mean_absolute_difference_as_percent_of_the_mean_size": 3.1, "mean_absolute_difference_in_changes_between_members_as_percent_of_their_mean_size": 7.2}, "r²SCAN-D4 against ωB97M-V": {"on_each_member's_sign": {"agree": 3, "disagree": 0}, "on_each_pair's_order": {"agree": 3, "disagree": 0}, "mean_difference": -0.563, "mean_absolute_difference_as_percent_of_the_mean_size": 5.9, "mean_absolute_difference_in_changes_between_members_as_percent_of_their_mean_size": 2.1}, "B2GP-PLYP-D3(BJ) against ωB97M-V": {"on_each_member's_sign": {"agree": 3, "disagree": 0}, "on_each_pair's_order": {"agree": 3, "disagree": 0}, "mean_difference": -0.367, "mean_absolute_difference_as_percent_of_the_mean_size": 3.9, "mean_absolute_difference_in_changes_between_members_as_percent_of_their_mean_size": 10.3}, "CCSD(T) against ωB97M-V": {"on_each_member's_sign": {"agree": 3, "disagree": 0}, "on_each_pair's_order": {"agree": 3, "disagree": 0}, "mean_difference": -0.23, "mean_absolute_difference_as_percent_of_the_mean_size": 2.4, "mean_absolute_difference_in_changes_between_members_as_percent_of_their_mean_size": 4.1}}}, {"quantity": "the adiabatic ionisation energy, in eV", "methods_and_checks": ["Single points in PySCF, in a triple-zeta basis with diffuse functions (quadruple zeta for CCSD(T)), on ωB97X-D3(BJ) structures, with a shared spin–orbit shift and, unless the value is vertical, zero-point energy. A member may never have been made. Each ion has the lowest form that any start reached. Other isomers weren't searched for, and may lie lower. The check that follows covers only the members that are marked as within it. On 23 measured adiabatic ionisation energies of transition metals' compounds (small oxides, carbonyls, Cp compounds and three monofluorides), ωB97M-V is off by a mean of 0.22 eV (2.9%), which passes the limit of 5% that was set beforehand, as do its trends."], "members": [{"member": "RuCl3", "ωB97M-V": 9.7, "PBE0-D3(BJ)": 9.48, "r²SCAN-D4": 9.25, "B2GP-PLYP-D3(BJ)": 9.3, "CCSD(T)": 9.51}, {"member": "RuCl2(OH)", "note": "The doublet of RuCl2(OH) lies too close to its quartet to be sure of its spin.", "ωB97M-V": 9.28, "PBE0-D3(BJ)": 9.09, "r²SCAN-D4": 8.85, "B2GP-PLYP-D3(BJ)": 8.91, "CCSD(T)": 9.12}, {"member": "Ru(OH)3", "ωB97M-V": 8.6, "PBE0-D3(BJ)": 8.39, "r²SCAN-D4": 8.15, "B2GP-PLYP-D3(BJ)": 8.39, "CCSD(T)": 8.5}], "agreement": {"margin": 0.05, "all methods": {"on_each_member's_sign": {"agree": 3, "disagree": 0}, "on_each_pair's_order": {"agree": 3, "disagree": 0}}, "PBE0-D3(BJ) against ωB97M-V": {"on_each_member's_sign": {"agree": 3, "disagree": 0}, "on_each_pair's_order": {"agree": 3, "disagree": 0}, "mean_difference": -0.207, "mean_absolute_difference_as_percent_of_the_mean_size": 2.2, "mean_absolute_difference_in_changes_between_members_as_percent_of_their_mean_size": 2.7}, "r²SCAN-D4 against ωB97M-V": {"on_each_member's_sign": {"agree": 3, "disagree": 0}, "on_each_pair's_order": {"agree": 3, "disagree": 0}, "mean_difference": -0.443, "mean_absolute_difference_as_percent_of_the_mean_size": 4.8, "mean_absolute_difference_in_changes_between_members_as_percent_of_their_mean_size": 1.8}, "B2GP-PLYP-D3(BJ) against ωB97M-V": {"on_each_member's_sign": {"agree": 3, "disagree": 0}, "on_each_pair's_order": {"agree": 3, "disagree": 0}, "mean_difference": -0.327, "mean_absolute_difference_as_percent_of_the_mean_size": 3.6, "mean_absolute_difference_in_changes_between_members_as_percent_of_their_mean_size": 17.3}, "CCSD(T) against ωB97M-V": {"on_each_member's_sign": {"agree": 3, "disagree": 0}, "on_each_pair's_order": {"agree": 3, "disagree": 0}, "mean_difference": -0.15, "mean_absolute_difference_as_percent_of_the_mean_size": 1.6, "mean_absolute_difference_in_changes_between_members_as_percent_of_their_mean_size": 8.2}}}, {"quantity": "the adiabatic electron affinity, in eV", "methods_and_checks": ["Single points in PySCF, in a triple-zeta basis with diffuse functions (quadruple zeta for CCSD(T)), on ωB97X-D3(BJ) structures, with a shared spin–orbit shift and, unless the value is vertical, zero-point energy. A member may never have been made. Each ion has the lowest form that any start reached. Other isomers weren't searched for, and may lie lower. The check that follows covers only the members that are marked as within it. On 36 measured adiabatic electron affinities of transition metals' compounds (mostly oxides and carbonyls, with only two halides), ωB97M-V is off by a mean of 0.20 eV (9.8%), which passes the limit of 12% that was set beforehand, as do its trends."], "members": [{"member": "RuCl3", "ωB97M-V": 3.87, "PBE0-D3(BJ)": 3.59, "r²SCAN-D4": 3.38, "B2GP-PLYP-D3(BJ)": 3.66, "CCSD(T)": 3.82}, {"member": "RuCl2(OH)", "note": "The doublet of RuCl2(OH) lies too close to its quartet to be sure of its spin.", "ωB97M-V": 3.1, "PBE0-D3(BJ)": 2.85, "r²SCAN-D4": 2.68, "B2GP-PLYP-D3(BJ)": 2.99, "CCSD(T)": 3.12}, {"member": "Ru(OH)3", "note": "The triplet of Ru(OH)3⁻ lies too close to its singlet to be sure of its spin.", "ωB97M-V": 1.37, "PBE0-D3(BJ)": 1.25, "r²SCAN-D4": 1.23, "B2GP-PLYP-D3(BJ)": 1.44, "CCSD(T)": 1.55}], "agreement": {"margin": 0.05, "all methods": {"on_each_member's_sign": {"agree": 3, "disagree": 0}, "on_each_pair's_order": {"agree": 3, "disagree": 0}}, "PBE0-D3(BJ) against ωB97M-V": {"on_each_member's_sign": {"agree": 3, "disagree": 0}, "on_each_pair's_order": {"agree": 3, "disagree": 0}, "mean_difference": -0.217, "mean_absolute_difference_as_percent_of_the_mean_size": 7.8, "mean_absolute_difference_in_changes_between_members_as_percent_of_their_mean_size": 6.4}, "r²SCAN-D4 against ωB97M-V": {"on_each_member's_sign": {"agree": 3, "disagree": 0}, "on_each_pair's_order": {"agree": 3, "disagree": 0}, "mean_difference": -0.35, "mean_absolute_difference_as_percent_of_the_mean_size": 12.6, "mean_absolute_difference_in_changes_between_members_as_percent_of_their_mean_size": 14.0}, "B2GP-PLYP-D3(BJ) against ωB97M-V": {"on_each_member's_sign": {"agree": 3, "disagree": 0}, "on_each_pair's_order": {"agree": 3, "disagree": 0}, "mean_difference": -0.0833, "mean_absolute_difference_as_percent_of_the_mean_size": 4.7, "mean_absolute_difference_in_changes_between_members_as_percent_of_their_mean_size": 11.2}, "CCSD(T) against ωB97M-V": {"on_each_member's_sign": {"agree": 3, "disagree": 0}, "on_each_pair's_order": {"agree": 3, "disagree": 0}, "mean_difference": 0.05, "mean_absolute_difference_as_percent_of_the_mean_size": 3.0, "mean_absolute_difference_in_changes_between_members_as_percent_of_their_mean_size": 9.2}}}, {"quantity": "the peak of the total cross section for ionisation by electrons, in Å²", "methods_and_checks": ["The binary-encounter-Bethe (BEB) model, on PySCF's Hartree–Fock orbitals with its threshold moved to DFT's ionisation energy, or on G₀W₀'s levels from ωB97X-D3(BJ). Both have core potentials beyond Ne. On 1 measured peak cross section of a transition metal's compound, BEB on Hartree–Fock's levels is off by 0.30 Å² (2.0%), but that is too few to judge."], "members": [{"member": "RuCl3", "BEB on Hartree–Fock's levels": 12.9, "BEB on G₀W₀'s levels": 15.4}, {"member": "RuCl2(OH)", "note": "Hartree–Fock's electronic state is only partly like DFT's, so the sum on its levels is rougher than usual. The doublet of RuCl2(OH) lies too close to its quartet to be sure of its spin.", "BEB on Hartree–Fock's levels": 11.9, "BEB on G₀W₀'s levels": 14.3}, {"member": "Ru(OH)3", "BEB on Hartree–Fock's levels": 10.1, "BEB on G₀W₀'s levels": 12.5}], "agreement": {"BEB on G₀W₀'s levels against BEB on Hartree–Fock's levels": {"on_each_member's_sign": {"agree": 3, "disagree": 0}, "on_each_pair's_order": {"agree": 3, "disagree": 0}, "mean_difference": 2.43, "mean_absolute_difference_as_percent_of_the_mean_size": 20.9, "mean_absolute_difference_in_changes_between_members_as_percent_of_their_mean_size": 3.6}}}, {"quantity": "the mean static electronic polarisability, in Å³", "methods_and_checks": ["ωB97M-V without its VV10 term, in PySCF, with all electrons in x2c-TZVPPall and diffuse functions. The polarisability is the electronic part alone, from the dipole in small static fields. The check that follows covers only the members that are marked as within it. On 16 measured polarisabilities (of hydrides, halides, three metallocenes and OsO4), ωB97M-V is off by a mean of 0.31 Å³ (3.6%), which passes the limit of 6% that was set beforehand, as do its trends."], "members": [{"member": "RuCl3", "ωB97M-V": 12.8}, {"member": "RuCl2(OH)", "note": "The doublet of RuCl2(OH) lies too close to its quartet to be sure of its spin.", "ωB97M-V": 11.2}, {"member": "Ru(OH)3", "ωB97M-V": 7.71}]}]}